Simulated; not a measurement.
{"formula": "Cu3Ni(OH)6Cl2", "space_group": "R-3m", "property": "magnetic ground state among collinear orders", "method": {"name": "r²SCAN+U (U = 3 eV on Cu and 2.4 eV on Ni)", "program": "dft", "known_error": "On oxides and halides with a U in our tests, it told rightly whether a magnet has a net moment or is an antiferromagnet in 158 of 184, missed measured ordered moments by 0.3 μB on average, and gave an order to 10 of 11 that really have none. Its competing phases and elements may have used one too. Put on one zero, their energies agreed within 0.13 meV per atom in nine of ten, but about one magnetic run in fifty ended in another state."}, "notes": ["The moments are spins alone, and a site's is that within a sphere whose radius is about 0.4 of its atom's shortest bond.", "In our tests on ten oxides and oxychlorides of divalent Cu, the gap in r²SCAN with a U missed measured ones by 0.4 eV on average, and was from 1.0 too narrow to 0.4 too wide.", "Where Cu is beyond divalent, the gap and the moments can be false: r²SCAN with a U gave both to LaCuO₃, whose films are paramagnetic metals (Wang et al., arXiv:2504.07369, 2025)."], "caution": "Some of these results are doubtful; see the notes after them.", "structure": {"cell": {"a": 6.865, "c": 13.764}, "sites": [["Cu", "9d", 0.5, 0, 0.5], ["Ni", "3a", 0, 0, 0], ["O", "18h", 0.1261, 0.8739, 0.1047], ["H", "18h", 0.1327, 0.8673, 0.5915], ["Cl", "6c", 0, 0, 0.3088]], "relaxed_in": "r²SCAN+U (U = 3 eV on Cu and 2.4 eV on Ni)", "starting_structure": "a calculated one from the Materials Project"}, "values": {"magnetic_order": "antiferromagnetic", "kind_of_order_is_decided_in_this_method": true, "net_moment_μB_per_formula_unit": 0.0, "site_moments_μB": {"Cu": [0.73, -0.73], "Ni": [1.71, -1.71], "O": [0.07, -0.07, 0.02, -0.02]}, "list_of_orders": [{"order": "the ground state's order (spins opposed in 1/3 of the Cu–Ni pairs at 3.04 Å and 1/3 of the Cu–Cu pairs at 5.01 Å)", "energy_meV_per_magnetic_atom": -11.1}, {"order": "spins opposed in half of the Cu–Ni pairs at 3.04 Å and 1/3 of the Cu–Cu pairs at 5.01 Å", "energy_meV_per_magnetic_atom": -10.8}, {"order": "spins opposed in 1/3 of the Cu–Ni pairs at 3.04 Å and 2/3 of the Cu–Cu pairs at 5.01 Å", "energy_meV_per_magnetic_atom": -10.6}, {"order": "parallel spins", "energy_meV_per_magnetic_atom": 0}, {"order": "Cu opposed to Ni (spins opposed in all of the Cu–Ni pairs at 3.04 Å and none of the Cu–Cu pairs at 5.01 Å)", "energy_meV_per_magnetic_atom": 4.0}]}, "ground_state": {"method": "r²SCAN+U", "program": "dft", "energy_above_hull_meV_per_atom": 0}, "notes_on_the_results": {"notes": ["By their coarse meshes of k-points, the list's energies can be several meV off.", "Spins are opposed in 1/3 of the Cu–Ni pairs at 3.03 Å and in 2/3 of the Cu–Cu pairs at 3.43 Å. The spins form (110) layers 1.7 Å apart, two up and two down.", "This is the lowest state found from ten collinear starts. The list's distances and energies, per Cu or Ni atom, are from rougher runs with fewer k-points, on the structure relaxed from parallel spins. With the two compared states relaxed and with the full k-points, this state lies 12.0 meV per Cu or Ni atom below parallel spins. The list leaves out further states, from −9.5 up.", "By our own fit to the orders' energies, the couplings compete. So a non-collinear order, which this search leaves out, may be lower.", "In its magnetic order, a distortion shifts atoms by up to 0.01 Å, which is averaged out in the structure that is given.", "The electrons with a U may settle in several states, and this is the lowest that a search found in this cell."]}}